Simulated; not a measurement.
{"material": "amorphous Ge₃₉Sb₂₂Te₃₉", "family": "selector and phase-change alloys", "design": {"base": "Ge", "second": "Te", "second_percent": 39, "third": "Sb", "third_percent": 22, "fourth": null, "fourth_percent": 0}, "nominal_atomic_percent": {"Ge": 39.0, "Sb": 22.0, "Te": 39.0}, "method": "One cell of this glass, which learned potentials quenched from the melt and DFT then relaxed. One cell's values scatter about the glass's. The melts were cooled under a load, which was chosen to bring six trial glasses near their measured densities. So fast a quench leaves more disorder than a real glass has, and the composition may really crystallise or unmix. VASP then calculated the cells in r²SCAN+rVV10 at one k-point, without spin. A cell counts as relaxed if no force is over 0.15 eV/Å. A learned potential proposes how the ions follow a strain or a field, and directions in which it slides are pinned. That can leave one cell's modulus a fifth too high. The moduli are Voigt's averages, an upper bound. Neighbours are counted within 0.4 Å of the sum of their covalent radii but not across four-membered rings, and their means are over the atoms. The mean bond length averages each kind of bond's median. The formation energy is from the elements' crystals and molecules, whose runs had their own cutoff and k-meshes, with no correction. The electrons' responses are plain r²SCAN's. The spectrum is of independent electrons on a finer mesh, with the empty bands raised by HSE06's shift. Tauc's line is fitted where α is 100,000 to 400,000 per cm. The index is at 1550 nm, from that spectrum alone. The index leaves out the defects' absorption, below the Tauc gap or under 0.25 eV in r²SCAN. A nearly gapless cell's index can be a fifth from the others'.", "check_against_measurements": {"summary": "Against measurements on chalcogenide films and glasses, this method's mean error, and its root-mean-square error in a change, were: density 3% low and 4% (32 cases, and 1 with no value); Young's modulus 14% low and 20% (32 cases); index 7% high and 11% (18 cases); dielectric constant κ 4% high and 24% (8 cases, and 2 with no value); Tauc gap 22% low and 29% (27 cases). Over amorphous materials of all sorts, they were 1% high and 2% for 50 bond lengths, and 1% high and 13% for 53 coordination numbers. Between like materials the Tauc gap did no better than predicting no change. There were too few cases to judge dielectric constant κ. No formation energy or thermal conductivity was compared.", "properties": {"density": {"bar": "met", "least_change_taken_as_resolved": "10%"}, "Young's modulus": {"bar": "missed, with an error in a change of 20%, against a bar of 13% and 44% for predicting no change", "least_change_taken_as_resolved": "22%"}, "refractive index": {"bar": "missed, with an error in a change of 11%, against a bar of 3.5% and 22% for predicting no change", "least_change_taken_as_resolved": "13%"}, "mean bond length": {"bar": "missed, with an error in a change of 2.7% among films, against a bar of 2% and 22% for predicting no change", "least_change_taken_as_resolved": "4%"}, "mean coordination number": {"bar": "missed, with an error in a change of 13% (15% among films), against a bar of 10% and 69% for predicting no change", "least_change_taken_as_resolved": "17%"}}, "failed": {"Tauc gap, between like materials": "an error in a change of 29%, against a bar of 9% and 24% for predicting no change"}}, "atoms_in_the_cell": {"Ge": 39, "Sb": 22, "Te": 39}, "density_g_per_cm3": 5.708, "youngs_modulus_gpa": 30.492, "mean_coordination": 3.06, "mean_bond_length_angstrom": 2.71, "formation_energy_ev_per_atom": 0.08, "bulk_modulus_gpa": 25.168, "shear_modulus_gpa": 11.745, "failures": [], "structure_from_the_learned_potential": {"cubic_cell_side_angstrom": 14.453, "positions_angstrom": {"Ge": [[3.023, 0.393, 9.692], [8.652, 9.923, 7.298], [2.551, 10.322, 8.713], [13.732, 7.126, 13.753], [12.015, 2.561, 3.194], [2.556, 6.638, 11.116], [3.415, 2.769, 3.846], [13.753, 12.029, 13.121], [5.203, 13.191, 2.384], [7.513, 4.244, 3.722], [12.691, 11.409, 6.338], [8.744, 3.629, 5.91], [1.174, 4.104, 3.728], [12.062, 10.933, 11.592], [2.706, 11.254, 6.246], [7.034, 13.452, 5.679], [6.113, 10.126, 7.227], [10.77, 0.599, 14.098], [12.43, 0.349, 4.165], [8.919, 2.752, 10.243], [2.555, 12.416, 10.124], [10.727, 6.906, 2.884], [4.644, 5.059, 1.303], [2.512, 5.677, 8.619], [8.129, 11.817, 13.358], [10.272, 2.243, 1.502], [10.309, 1.485, 11.818], [0.931, 13.493, 6.485], [1.764, 12.008, 12.458], [8.411, 6.054, 2.328], [3.997, 7.917, 12.928], [3.008, 6.66, 0.417], [10.948, 12.704, 10.24], [5.084, 1.258, 10.796], [6.125, 4.935, 9.501], [2.018, 3.189, 7.905], [3.566, 10.407, 13.237], [4.963, 14.07, 12.724], [6.884, 5.652, 0.417]], "Sb": [[0.814, 9.193, 0.145], [12.309, 0.578, 10.343], [7.538, 2.178, 2.01], [10.249, 4.491, 0.036], [13.063, 9.157, 9.837], [13.393, 5.802, 7.232], [2.131, 8.186, 2.482], [10.03, 13.621, 3.622], [7.412, 9.725, 0.982], [10.334, 12.032, 7.682], [10.266, 6.096, 8.863], [7.198, 1.043, 9.118], [13.412, 11.115, 1.157], [12.01, 7.091, 11.552], [9.674, 8.573, 5.142], [9.396, 14.433, 6.423], [14.125, 3.074, 1.696], [12.748, 5.713, 1.347], [4.946, 6.593, 7.804], [10.143, 9.285, 12.51], [8.383, 5.277, 10.897], [1.419, 12.155, 2.386]], "Te": [[3.106, 0.806, 7.071], [11.15, 4.568, 4.612], [0.152, 12.401, 8.89], [2.543, 14.207, 13.707], [12.115, 8.641, 6.516], [13.348, 0.219, 13.117], [4.403, 9.434, 5.341], [0.049, 6.571, 3.624], [6.872, 7.984, 3.151], [3.87, 2.589, 1.161], [6.694, 7.774, 13.234], [6.142, 3.188, 7.528], [11.198, 11.123, 4.073], [10.344, 12.584, 0.33], [1.267, 9.075, 10.882], [1.263, 5.375, 13.238], [8.415, 6.242, 6.641], [8.99, 8.764, 9.593], [5.319, 11.668, 11.634], [4.514, 3.815, 11.294], [0.04, 3.295, 6.064], [8.567, 13.34, 11.141], [0.451, 0.262, 3.195], [5.511, 12.622, 7.678], [10.365, 9.052, 0.931], [14.048, 5.183, 9.895], [1.082, 2.109, 10.125], [6.779, 13.937, 0.178], [10.739, 3.047, 8.422], [4.909, 5.099, 3.955], [0.717, 10.421, 4.533], [7.214, 11.803, 3.601], [7.555, 3.432, 13.649], [12.848, 0.166, 6.721], [5.0, 8.978, 9.394], [5.991, 0.978, 4.382], [11.894, 3.604, 12.438], [1.349, 7.246, 6.857], [4.406, 10.558, 1.254]]}}, "structure_relaxed_by_dft": {"cubic_cell_side_angstrom": 14.504, "positions_angstrom": {"Ge": [[2.944, 0.546, 9.827], [8.651, 9.887, 7.288], [2.505, 10.69, 8.69], [13.714, 7.232, 14.017], [12.124, 2.334, 2.925], [1.812, 6.349, 10.683], [3.256, 2.886, 4.044], [13.851, 12.242, 13.311], [5.147, 13.287, 2.303], [7.584, 4.072, 3.781], [12.537, 11.682, 6.432], [8.81, 3.423, 5.958], [1.108, 4.353, 3.69], [12.128, 11.19, 11.807], [2.685, 11.497, 6.155], [6.741, 13.543, 5.791], [6.141, 10.364, 7.449], [10.931, 0.557, 14.167], [12.717, 14.449, 3.474], [9.088, 2.636, 10.392], [2.362, 12.648, 10.226], [10.85, 6.464, 3.165], [4.614, 5.047, 1.47], [2.862, 5.743, 8.422], [8.155, 11.819, 13.511], [10.404, 2.466, 1.208], [10.661, 1.49, 11.903], [0.956, 13.762, 6.311], [1.75, 12.099, 12.574], [8.455, 5.944, 2.422], [4.038, 7.704, 12.758], [3.102, 6.747, 0.428], [10.905, 12.847, 10.305], [5.084, 1.332, 10.926], [6.272, 4.91, 9.612], [2.073, 3.335, 7.828], [3.497, 10.296, 13.17], [4.977, 14.116, 12.781], [6.894, 5.448, 0.529]], "Sb": [[0.806, 9.262, 0.212], [12.408, 0.566, 10.103], [7.868, 2.025, 2.005], [10.404, 4.68, 14.14], [13.075, 9.418, 9.992], [13.731, 6.06, 6.821], [2.232, 8.296, 2.499], [9.654, 13.521, 3.638], [7.376, 9.587, 1.002], [10.175, 12.075, 7.794], [10.246, 6.375, 8.897], [7.236, 1.023, 9.316], [13.676, 11.326, 1.307], [12.132, 7.306, 11.78], [9.818, 8.474, 5.095], [9.176, 14.431, 6.448], [14.263, 3.213, 1.621], [12.562, 5.576, 1.267], [5.306, 6.73, 7.903], [10.269, 9.437, 12.708], [8.54, 5.167, 10.973], [1.704, 12.354, 2.508]], "Te": [[3.138, 0.865, 7.211], [11.265, 4.174, 4.644], [0.109, 12.478, 8.743], [2.602, 14.282, 13.837], [12.02, 8.663, 6.837], [13.55, 0.342, 13.608], [4.631, 9.758, 5.375], [14.465, 6.807, 3.578], [6.871, 7.881, 3.22], [3.752, 2.591, 1.392], [6.758, 7.586, 13.392], [6.197, 3.126, 7.664], [11.134, 11.162, 4.143], [10.379, 12.609, 0.434], [1.295, 9.108, 10.617], [1.146, 5.416, 13.629], [8.608, 6.086, 6.584], [8.894, 8.773, 9.682], [5.278, 11.719, 11.674], [4.59, 3.919, 11.396], [0.1, 3.307, 6.012], [8.455, 13.073, 11.132], [0.925, 0.448, 3.346], [5.295, 12.792, 7.903], [10.336, 8.957, 0.975], [13.921, 5.462, 9.641], [1.057, 2.385, 10.104], [6.828, 14.0, 0.146], [10.916, 2.495, 8.496], [5.031, 5.046, 4.127], [0.617, 10.676, 4.546], [7.192, 11.885, 3.629], [7.187, 3.095, 13.903], [12.631, 0.009, 6.15], [4.954, 9.059, 9.484], [5.559, 0.787, 4.31], [12.264, 3.537, 12.391], [1.775, 7.227, 6.577], [4.374, 10.464, 1.148]]}}, "run_times": ["melt and quench on a learned NEP in LAMMPS, and an anneal on PET-MAD-S 1.6, 6 runs (100 atoms): 724 to 1,185 s each on 4 vCPUs (AMD EPYC, Intel Xeon).", "r²SCAN+rVV10 relaxation in VASP, 6 runs (100 atoms): 464 to 1,116 s each on 16 vCPUs (AMD EPYC, Intel Xeon).", "r²SCAN response to a field in VASP, with no result, 3 runs: 58 to 125 s each on 16 vCPUs (AMD EPYC, Intel Xeon).", "r²SCAN+rVV10 elastic constants in VASP, 6 runs (100 atoms): 882 to 1,860 s each on 16 vCPUs (AMD EPYC, Intel Xeon).", "HSE06 levels in VASP, 4 runs (100 atoms): 194 to 274 s each on 16 vCPUs (AMD EPYC, Intel Xeon).", "r²SCAN optical spectrum in VASP, 4 runs (100 atoms): 411 to 608 s each on 16 vCPUs (AMD EPYC, Intel Xeon).", "r²SCAN response to a field in VASP (100 atoms): 3,448 s on 16 vCPUs (AMD EPYC).", "r²SCAN+rVV10 force constants in VASP (100 atoms): 1,229 s on 16 vCPUs (AMD EPYC)."]}